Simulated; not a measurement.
{"formula": "Sc4Co3Ga", "space_group": "P4/mmm", "property": "electric field gradients and quadrupole couplings", "method": {"name": "r²SCAN", "program": "dft", "known_error": "In our tests on 74 crystals, none a known magnet or with a U, 83 quadrupole couplings lay typically 10% from the measured ones, but small ones can be far off, and in four salts with nearly degenerate d orbitals Fe's Mössbauer splittings were mostly 1.6 to 3 times too large."}, "notes": ["The gradients are those of the magnetic state, whose order, uneven filling of the orbitals or slight distortion can give a site a gradient or an asymmetry that the structure's symmetry forbids.", "The remaining notes are on the crystal's structure and ground state.", "r²SCAN puts the magnetic metals Cr, Fe and Co too low in energy beside many of their compounds, so one that has been made can seem unstable, most of all where that element is among its competing phases.", "r²SCAN can give a metal moments that are too large, or that the real one lacks, and can choose the wrong order."], "caution": "Some of these results are doubtful; see the notes after them.", "structure": {"cell": {"a": 4.521, "c": 6.507}, "sites": [["Sc", "4i", 0, 0.5, 0.2369], ["Co", "1a", 0, 0, 0], ["Co", "1b", 0, 0, 0.5], ["Co", "1c", 0.5, 0.5, 0], ["Ga", "1d", 0.5, 0.5, 0.5]], "relaxed_in": "r²SCAN", "starting_structure": "a calculated one from the Alexandria database"}, "values": {"sites": null}, "ground_state": {"method": "r²SCAN", "program": "dft", "energy_above_hull_meV_per_atom": 20, "magnetic_order": "ferromagnetic"}, "notes_on_the_results": {"notes": ["The gradients are for atoms at rest. Vzz is the tensor's principal value of largest size, in 10²¹ V/m², and η its asymmetry. C_Q is the size of eQVzz/h, for ⁶⁹Ga, which has spin 3/2 and Q = +171 mb (Stone, IAEA, INDC(NDS)-0833, 2021). A site's number counts its element's sites in the structure's order. None is given as a value, since a gradient at Ga didn't settle.", "The gradient at Ga didn't settle, since its Vzz of about −0.20 changes by 0.06 on a coarser mesh of k-points.", "Vzz at other sites: Sc +0.33, Co1 −0.30, Co2 −2.74, Co3 +2.31.", "At another element's site that isn't called unsure, a coarser mesh of k-points may change the gradient by up to a quarter, or by 0.04 × 10²¹ V/m² where it is small.", "The remaining notes are on the crystal's structure and ground state.", "Another structure of this formula, one built by analogy with a form of Sc₄Co₃Ru, in space group P4/mmm too but with its atoms arranged differently, lies 17 meV per atom below the crystal."]}, "run_times": {"this_property": ["r²SCAN single point with electric field gradients, 2 runs (8 atoms, spin-polarised): 63 s (1,372 k-points) and 78 s (2,916 k-points) on 16 vCPUs (Intel Xeon)."]}}